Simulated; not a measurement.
{"formula": "BaCu2InS4", "space_group": "I-42m", "property": "Bader charges", "method": {"name": "r²SCAN, with Bader's analysis of the density", "program": "our DFT code", "known_error": "In our tests on over 100 crystals, our DFT code's and VASP's mean charges of an element differed by 0.01 e in the median, and by about 0.3 e at most, in perchlorates, where our DFT code's match a calculation with all the electrons."}, "notes": ["A Bader charge is not an oxidation state: in a salt it's usually smaller, and in an alloy it also counts how the atoms share the space.", "Our own script averages the atoms' charges, and gives any maximum of the density on a bond between two like atoms of a non-metal or metalloid to those atoms.", "Electrons between the atoms, as in an electride, count as an atom's unless the density has a maximum there."], "caution": "The crystal's structure or ground state is in some doubt; see the notes after the results.", "values": {"mean_charges_e": {"Ba": 1.49, "Cu": 0.6, "In": 1.33, "S": -1.0}, "mean_basin_volumes_Å3": {"Ba": 24.9, "Cu": 15.9, "In": 17.6, "S": 26.1}}, "structure": {"cell": {"a": 6.54, "c": 8.357}, "sites": [["Ba", "2a", 0, 0, 0], ["Cu", "4d", 0, 0.5, 0.25], ["In", "2b", 0, 0, 0.5], ["S", "8i", 0.2087, 0.2087, 0.3141]], "relaxed_in": "r²SCAN", "starting_structure": "a calculated one from the Alexandria database"}, "ground_state": {"method": "r²SCAN", "program": "our DFT code", "energy_above_hull_meV_per_atom": 81, "magnetic_order": "ferromagnetic", "kind_of_order_is_decided_in_this_method": false}, "notes_on_the_results": {"notes": ["The remaining notes are on the crystal's structure and ground state.", "The magnetic order is undecided, since the lowest states are too close to rank with confidence. DFT often gives a metal weak moments that the real one lacks, so this one's may not be real."]}, "run_times": {"this_property": ["Our DFT code, r²SCAN single point with Bader charges (8 atoms, 8×8×8 k-mesh, spin-polarised): 1.9 min on 4 vCPUs (AMD EPYC)."]}}